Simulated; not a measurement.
{"conductor": "Nb (bcc)", "space_group": "Im-3m (229)", "shape": "a free-standing (110) film", "atoms_in_the_bare_cut's_repeat": "Nb", "nominal_thickness_nm_at_r²SCAN's_lattice": 0.23, "series": ["The (110) films of Nb (bcc)"], "about": "The ballistic conductance counts the channels that are open along the current, with the atoms at rest. It's the most that this perfect periodic structure could pass, with ideal contacts, and isn't a resistivity: a real line conducts far less once it's longer than a mean free path, and roughness can scatter its surface's states most.", "method": "Plane-wave PAW DFT in VASP, in r²SCAN, PBEsol, RPBE and PBEsol+SOC, at 450 eV, with the datasets Nb_pv, about 15 Å of vacuum and no dipole correction. The structure is r²SCAN's, and in PBEsol and RPBE it's scaled evenly to that method's own bulk volume, without being relaxed again. PBEsol+SOC adds spin–orbit coupling to PBEsol's converged potential, without further self-consistency. The self-consistent run, which gives the work function, has a Gaussian smearing of 0.06 eV, and k-points that span 60 Å or more. In its fixed potential we took the bands and their slopes at 667 k-points in r²SCAN, on a mesh that is 2 times as fine near the Fermi level. Our own script then continued each level linearly across its cell of that mesh, found the chemical potential at 300 K, and averaged the number of open channels over the electrons' energies. The bulk's values are calculated likewise, along the same direction. The nominal thickness is that of a layer that holds the conductor's atoms at the bulk's mean volume for an atom. The excess energy is at 0 K, over as much of the bulk crystal as its atoms make. 1 fΩ m² is 10⁻¹⁵ Ω m², and one quantum is 77.5 µS.", "structure_found_by": "It's a flat cut through the crystal. It keeps r²SCAN's bulk lattice along its plane, in the shortest repeat. PBEsol relaxed all its atoms, both as cut and from a shaken start with no symmetry. The shaken one ended no lower, to within 3 meV, so r²SCAN then relaxed the other. Longer repeats and other packings weren't searched, so it needn't be the lowest form, and a real film might reconstruct or break up. r²SCAN's relaxation has 0.1 eV of smearing, and k-points that span 40 Å or more. With those it also tried a start with parallel moments. No moment of 0.1 μB stayed that lowers the cell by 3 meV, so the final runs start with no spin.", "tests": "Our sums gave free electrons' exact conductance within 1% in one, two and three dimensions, but they can miscount at a node or a small gap, usually upwards, unless the mesh there is very fine. Several metals' bulk conductances are within about 1% of those that a second code, our DFT code, gave by another method, and CoSi's and CuAl2's within 3%. A finer mesh moved most tested bulks' by at most about 1%. In seven films, of Cu, Ru, Mo, NiAl, MoP, CoSi and NbAs, a cutoff of 600 eV, 5 Å more vacuum, denser k-points or a finer mesh for the bands moved r²SCAN's conductance by at most 1.1%, its excess energy by 0.4% and its work function by 0.03 eV (0.7%). ", "lab_check": "The conductance hasn't been checked against measurements. The work functions missed our check, on 24 clean faces of ten elements, in films of 1.5 nm or more, against Derry, Kern and Worth's recommended values (as arXiv:1902.07811 quotes them). On average r²SCAN's were 0.28 eV (5.9%) off, PBEsol's 0.20 eV (4.2%) and RPBE's 0.41 eV (8.7%), mostly too low, where our mark was 5%. Their changes between faces were 38 to 43% off, against a mark of 35%, though about 89% had the right sign.", "results": {"r²SCAN": {"ballistic_conductance_along": {"[1-1-1]": {"in_quanta_of_2e2_over_h_per_nm_of_width": 7.32, "per_area_of_the_cross_section_per_fOhm_m2": 2.42, "the_bulk's_per_fOhm_m2": 1.85, "over_the_bulk's": 1.31, "quanta_with_the_chemical_potential_shifted_by_eV": {"-0.2": 6.74, "-0.1": 7.03, "+0.1": 7.61, "+0.2": 7.91}, "conductivity_over_the_bulk's_if_all_states_had_one_lifetime": 1.42}, "[001]": {"in_quanta_of_2e2_over_h_per_nm_of_width": 7.94, "per_area_of_the_cross_section_per_fOhm_m2": 2.62, "the_bulk's_per_fOhm_m2": 1.91, "over_the_bulk's": 1.37, "quanta_with_the_chemical_potential_shifted_by_eV": {"-0.2": 7.65, "-0.1": 7.77, "+0.1": 8.23, "+0.2": 8.57}, "conductivity_over_the_bulk's_if_all_states_had_one_lifetime": 1.56}}, "density_of_states_at_the_chemical_potential_per_eV_and_atom_of_the_conductor": 1.61, "the_bulk's_density_of_states": 1.43, "work_function_eV": 4.65, "excess_energy_eV_per_atom": 2.669, "excess_energy_per_nominal_surface_J_m2": 2.74}, "PBEsol": {"lengths_scaled_by": 0.9894, "ballistic_conductance_along": {"[1-1-1]": {"in_quanta_of_2e2_over_h_per_nm_of_width": 7.43, "per_area_of_the_cross_section_per_fOhm_m2": 2.48, "the_bulk's_per_fOhm_m2": 1.92, "over_the_bulk's": 1.29, "quanta_with_the_chemical_potential_shifted_by_eV": {"-0.2": 6.83, "-0.1": 7.11, "+0.1": 7.76, "+0.2": 7.95}, "conductivity_over_the_bulk's_if_all_states_had_one_lifetime": 1.34}, "[001]": {"in_quanta_of_2e2_over_h_per_nm_of_width": 8.19, "per_area_of_the_cross_section_per_fOhm_m2": 2.73, "the_bulk's_per_fOhm_m2": 1.98, "over_the_bulk's": 1.38, "quanta_with_the_chemical_potential_shifted_by_eV": {"-0.2": 7.46, "-0.1": 7.71, "+0.1": 8.68, "+0.2": 8.78}, "conductivity_over_the_bulk's_if_all_states_had_one_lifetime": 1.46}}, "density_of_states_at_the_chemical_potential_per_eV_and_atom_of_the_conductor": 1.75, "the_bulk's_density_of_states": 1.44, "work_function_eV": 4.74, "excess_energy_eV_per_atom": 2.733, "excess_energy_per_nominal_surface_J_m2": 2.87}, "RPBE": {"lengths_scaled_by": 1.0061, "ballistic_conductance_along": {"[1-1-1]": {"in_quanta_of_2e2_over_h_per_nm_of_width": 7.42, "per_area_of_the_cross_section_per_fOhm_m2": 2.43, "the_bulk's_per_fOhm_m2": 1.84, "over_the_bulk's": 1.32, "quanta_with_the_chemical_potential_shifted_by_eV": {"-0.2": 6.8, "-0.1": 7.1, "+0.1": 7.78, "+0.2": 8.01}, "conductivity_over_the_bulk's_if_all_states_had_one_lifetime": 1.41}, "[001]": {"in_quanta_of_2e2_over_h_per_nm_of_width": 8.04, "per_area_of_the_cross_section_per_fOhm_m2": 2.64, "the_bulk's_per_fOhm_m2": 1.89, "over_the_bulk's": 1.39, "quanta_with_the_chemical_potential_shifted_by_eV": {"-0.2": 7.48, "-0.1": 7.7, "+0.1": 8.56, "+0.2": 8.79}, "conductivity_over_the_bulk's_if_all_states_had_one_lifetime": 1.54}}, "density_of_states_at_the_chemical_potential_per_eV_and_atom_of_the_conductor": 1.81, "the_bulk's_density_of_states": 1.55, "work_function_eV": 4.46, "excess_energy_eV_per_atom": 2.415, "excess_energy_per_nominal_surface_J_m2": 2.45}, "PBEsol+SOC": {"lengths_scaled_by": 0.9894, "ballistic_conductance_along": {"[1-1-1]": {"in_quanta_of_2e2_over_h_per_nm_of_width": 7.29, "per_area_of_the_cross_section_per_fOhm_m2": 2.43, "the_bulk's_per_fOhm_m2": 1.92, "over_the_bulk's": 1.27, "quanta_with_the_chemical_potential_shifted_by_eV": {"-0.2": 5.85, "-0.1": 6.42, "+0.1": 7.73, "+0.2": 7.85}, "conductivity_over_the_bulk's_if_all_states_had_one_lifetime": 1.3}, "[001]": {"in_quanta_of_2e2_over_h_per_nm_of_width": 8.17, "per_area_of_the_cross_section_per_fOhm_m2": 2.72, "the_bulk's_per_fOhm_m2": 1.97, "over_the_bulk's": 1.38, "quanta_with_the_chemical_potential_shifted_by_eV": {"-0.2": 6.32, "-0.1": 7.36, "+0.1": 8.64, "+0.2": 8.56}, "conductivity_over_the_bulk's_if_all_states_had_one_lifetime": 1.46}}, "density_of_states_at_the_chemical_potential_per_eV_and_atom_of_the_conductor": 1.77, "the_bulk's_density_of_states": 1.45}}, "agreement_on_the_conductance_per_area": {"[1-1-1]": {"range_across_methods_as_percent_of_their_mean": 3, "it_is": "above the bulk's in every method"}, "[001]": {"range_across_methods_as_percent_of_their_mean": 4, "it_is": "above the bulk's in every method"}}, "inside_the_film": {"about": "In r²SCAN. The shares of the conductance along [1-1-1] weigh each state by its projections on the atoms' spheres, which favour d orbitals.", "layers": 1, "percent_of_the_conductance_by_layer_from_the_top": [["Nb", 100.0]]}, "structure_in_r²SCAN": {"repeat_A": [[2.8751, 0.0, 0.0], [-0.9584, 2.7107, 0.0]], "currents'_directions": {"[1-1-1]": [1.0, 0.0, 0.0], "[001]": [0.577, 0.816, 0.0]}, "atoms_A": [["Nb", 0.0, 0.0, 7.5]]}, "run_times": ["r²SCAN relaxation of a bulk crystal, in VASP, 2 runs (1 atoms): 17 to 34 s each on 16 vCPUs (AMD EPYC).", "r²SCAN bands of a bulk crystal, in VASP (1 atoms): 292 s on 16 vCPUs (Intel Xeon).", "PBEsol relaxation of a bulk crystal, in VASP, 2 runs (1 atoms): 4 to 11 s each on 16 vCPUs (AMD EPYC).", "PBEsol bands of a bulk crystal, in VASP (1 atoms): 96 s on 16 vCPUs (AMD EPYC).", "RPBE relaxation of a bulk crystal, in VASP, 2 runs (1 atoms): 6 to 15 s each on 16 vCPUs (AMD EPYC, Intel Xeon).", "RPBE bands of a bulk crystal, in VASP (1 atoms): 129 s on 16 vCPUs (AMD EPYC).", "PBEsol bands with spin–orbit coupling of a bulk crystal, in VASP (1 atoms): 426 s on 16 vCPUs (AMD EPYC).", "PBEsol relaxation of a film, in VASP, 2 runs (1 atoms): 9 to 10 s each on 16 vCPUs (AMD EPYC).", "r²SCAN relaxation of a film, in VASP (1 atoms): 30 s on 16 vCPUs (AMD EPYC).", "r²SCAN single point of a film, in VASP (1 atoms): 181 s on 16 vCPUs (Intel Xeon).", "r²SCAN bands of a film, in VASP (1 atoms): 207 s on 16 vCPUs (AMD EPYC).", "r²SCAN single point of a bulk crystal, in VASP (1 atoms): 78 s on 16 vCPUs (AMD EPYC).", "PBEsol bands of a film, in VASP (1 atoms): 81 s on 16 vCPUs (Intel Xeon).", "PBEsol single point of a bulk crystal, in VASP (1 atoms): 40 s on 16 vCPUs (Intel Xeon).", "RPBE bands of a film, in VASP (1 atoms): 55 s on 16 vCPUs (Intel Xeon).", "RPBE single point of a bulk crystal, in VASP (1 atoms): 26 s on 16 vCPUs (AMD EPYC).", "PBEsol bands with spin–orbit coupling of a film, in VASP (1 atoms): 375 s on 16 vCPUs (AMD EPYC)."]}